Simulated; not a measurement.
{"formula": "SrCu12", "space_group": "I4/mmm", "property": "orbital make-up of the electronic states", "method": {"name": "r²SCAN, with Löwdin's projections of the states", "program": "our DFT code", "known_error": "In our tests on 61 crystals, our DFT code and VASP agreed within 0.05 eV on a centre and 1 point on a share nine times in ten, but another choice of orbitals often changes a share by 10 to 60% of itself, and typically moves a centre by 0.1 eV, or by 0.3 for an early metal's d and 0.7 for a metal's p."}, "notes": ["Our DFT code projects the states on free atoms' orbitals, made orthogonal by Löwdin's method, and our own script averages over energy, so counts and shares are approximate.", "A shell's centre is the mean energy of the middle 80% of its filled states, over all its element's atoms, and its marks are the means around their 10% and 90% points. Its count includes its share of the bonds, so a formally empty shell has one too.", "Energies are from the Fermi level, and states are counted down to −12 eV. A shell may have gaps between its marks, so its centre is a mean and needn't be a level. Weight in a distant band can pull a mark far out, and the centre too.", "Densities of states are of both spins, and are converged to about 5%, except beside narrow peaks and in dips. Those at the Fermi level are averaged over about 0.1 eV, so beside a steep edge they take in its tail.", "The empty d shell of Sr is projected on for the shares, and not for the counts.", "The d shell of Sr is wide enough to take in part of the neighbours' states, so its weight at the Fermi level can be too high."], "caution": "Some of these results are doubtful; see the notes after them.", "structure": {"cell": {"a": 8.518, "c": 4.808}, "sites": [["Sr", "2a", 0, 0, 0], ["Cu", "8f", 0.25, 0.25, 0.25], ["Cu", "8i", 0.3579, 0, 0], ["Cu", "8j", 0.2608, 0.5, 0]], "relaxed_in": "r²SCAN", "starting_structure": "a calculated one from the Alexandria database"}, "values": {"filled_shells": {"Cu 3d": {"electrons_per_atom": 9.8, "centre_eV": -2.98, "lower_mark_eV": -4.4, "upper_mark_eV": -1.9}}, "states_at_the_fermi_level_per_eV_per_atom": 0.3, "mean_states_per_eV_per_atom_in_ranges_from_the_fermi_level": {"−1.5 to 0 eV": 0.35, "−0.3 to 0 eV": 0.33, "0 to 0.3 eV": 0.27, "0 to 1.5 eV": 0.32}, "shares_at_the_fermi_level_percent": {"Cu 3d": 26, "Sr 4d": 9, "the rest": 65}, "states_at_the_fermi_level_per_eV_per_atom_of_its_element": {"Sr 4d": 0.37, "Cu 3d": 0.085}}, "ground_state": {"method": "r²SCAN", "program": "our DFT code", "energy_above_hull_meV_per_atom": 38, "magnetic_order": "none"}, "notes_on_the_results": {"notes": ["Within 1.5 eV of the Fermi level the density of states, per eV and atom and averaged over about 0.1 eV, is highest (0.65) at the lower end of that range. Within 1.5 eV of the Fermi level it is lowest (0.26) at +0.25 eV.", "The rest of the states lies in shells that aren't named, such as most elements' outer s, or in no orbital, as between the atoms. At the Fermi level it is so large that the named shells are a poor description. Most metals' empty p shells aren't projected on, so their neighbours' counts and shares take in part of that weight."]}, "run_times": {"this_property": ["Our DFT code, r²SCAN single point with density of states, 2 runs (13 atoms, 9×9×9 k-mesh, 16×16×16 k-mesh for the density of states): 55 to 56 s each on 16 vCPUs (AMD EPYC).", "Of these, the runs added for the analysis of the shells (methods run: r²SCAN) used 15 vCPU-minutes.", "Of these, the runs added for the analysis of the Fermi level (methods run: r²SCAN) used 15 vCPU-minutes.", "A calculation may also rest on runs that weren't added for it."]}}